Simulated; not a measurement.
{"formula": "CeNiGe2", "space_group": "Cmcm", "property": "Bader charges", "method": {"name": "r²SCAN, with Bader's analysis of the density", "program": "our DFT code", "known_error": "In our tests on over 100 crystals, our DFT code's and VASP's mean charges of an element differed by 0.01 e in the median, and by about 0.3 e at most, in perchlorates, where our DFT code's match a calculation with all the electrons."}, "notes": ["Sites are numbered by element in the order of the structure's list, and are given only where an element's atoms differ by 0.05 e or more.", "A Bader charge is not an oxidation state: in a salt it's usually smaller, and in an alloy it also counts how the atoms share the space.", "Our own script averages the atoms' charges, and gives any maximum of the density on a bond between two like atoms of a non-metal or metalloid to those atoms.", "Electrons between the atoms, as in an electride, count as an atom's unless the density has a maximum there.", "The remaining notes are on the crystal's structure and ground state.", "r²SCAN leaves the 4f electron of trivalent Ce at the Fermi level, which can make an insulator a metal. A partly filled 4f shell has several states in r²SCAN, and a calculation can end in one that is up to 0.1 eV per atom above the lowest.", "r²SCAN can give a metal moments that are too large, or that the real one lacks, and can choose the wrong order."], "structure": {"cell": {"a": 4.269, "b": 16.62, "c": 4.209}, "sites": [["Ce", "4c", 0, 0.1093, 0.25], ["Ni", "4c", 0, 0.3175, 0.25], ["Ge", "4c", 0, 0.4573, 0.25], ["Ge", "4c", 0, 0.7502, 0.25]], "relaxed_in": "r²SCAN", "starting_structure": "a measured one from the Crystallography Open Database"}, "values": {"mean_charges_e": {"Ce": 1.5, "Ni": -0.48, "Ge": -0.51}, "charges_of_unlike_sites_e": {"Ge1": -0.74, "Ge2": -0.27}, "mean_basin_volumes_Å3": {"Ce": 20.7, "Ni": 14.2, "Ge": 19.9}}, "ground_state": {"method": "r²SCAN", "program": "our DFT code", "energy_above_hull_meV_per_atom": 0, "magnetic_order": "antiferromagnetic"}, "run_times": {"this_property": ["Our DFT code, r²SCAN single point with Bader charges (16 atoms, 288 k-points, spin-polarised): 6.1 min on 16 vCPUs (AMD EPYC)."]}}